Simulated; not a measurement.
{"formula": "CaSnSb", "space_group": "Cmcm", "property": "Bader charges", "method": {"name": "r²SCAN+rVV10, with Bader's analysis of the density", "program": "our DFT code", "known_error": "In our tests on over 100 crystals, our DFT code's and VASP's mean charges of an element differed by 0.01 e in the median, and by about 0.3 e at most, in perchlorates, where our DFT code's match a calculation with all the electrons."}, "notes": ["A Bader charge is not an oxidation state: in a salt it's usually smaller, and in an alloy it also counts how the atoms share the space.", "Our own script averages the atoms' charges, and gives any maximum of the density on a bond between two like atoms of a non-metal or metalloid to those atoms.", "Electrons between the atoms, as in an electride, count as an atom's unless the density has a maximum there.", "The values leave out spin–orbit coupling."], "structure": {"cell": {"a": 4.557, "b": 16.927, "c": 4.267}, "sites": [["Ca", "4c", 0, 0.0956, 0.25], ["Sn", "4c", 0, 0.739, 0.25], ["Sb", "4c", 0, 0.4336, 0.25]], "relaxed_in": "r²SCAN+rVV10", "starting_structure": "a calculated one from the Alexandria database"}, "values": {"mean_charges_e": {"Ca": 1.35, "Sn": -0.39, "Sb": -0.95}, "mean_basin_volumes_Å3": {"Ca": 14.4, "Sn": 31.5, "Sb": 36.3}}, "ground_state": {"method": "r²SCAN+rVV10", "program": "our DFT code", "energy_above_hull_meV_per_atom": 109, "magnetic_order": "none"}, "run_times": {"this_property": ["Our DFT code, r²SCAN+rVV10 single point with Bader charges (6 atoms, 512 k-points): 39 s on 4 vCPUs (Intel Xeon)."]}}